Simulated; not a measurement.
{"formula": "CsLiGa2H8", "space_group": "R-3", "property": "spin–orbit splittings at the band edges", "method": {"name": "r²SCAN with spin–orbit coupling", "program": "dft", "known_error": "In our tests on 11 semiconductors with no atom heavier than tellurium, r²SCAN's split-off energies were typically 5% under the measured ones (in Carrier and Wei, arXiv:cond-mat/0403409), while its gaps are usually too narrow, and its spin splittings have had only one test against measurement (Sakano et al., arXiv:1205.3005)."}, "notes": ["The bands, and so the gap, were made self-consistent with spin–orbit coupling, with no atom moved.", "The crystal has an inversion, which with time reversal keeps every level twofold, so no band's spins are split.", "Coordinates of k are in the reciprocal axes of the conventional cell.", "The remaining notes are on the crystal's structure and ground state.", "The gap in r²SCAN is typically 20 to 30% too narrow, by our tests."], "structure": {"cell": {"a": 5.138, "c": 23.99}, "sites": [["Cs", "3a", 0, 0, 0], ["Li", "3b", 0, 0, 0.5], ["Ga", "6c", 0, 0, 0.2351], ["H", "6c", 0, 0, 0.3017], ["H", "18f", 0.0164, 0.4004, 0.8828]], "relaxed_in": "r²SCAN", "starting_structure": "a calculated one from the Alexandria database"}, "values": {"r²SCAN_gap_without_the_coupling_eV": 5.46, "r²SCAN_gap_with_the_coupling_eV": 5.46, "valence_top_at": "near k = (0, 0.17, 0.33)", "conduction_bottom_at": "zone-boundary point k = (0, 0.5, 1)", "valence_spin_splitting_meV": 0, "valence_spin_splitting_coefficient_α_eV_Å": 0, "conduction_spin_splitting_meV": 0, "conduction_spin_splitting_coefficient_α_eV_Å": 0}, "ground_state": {"method": "r²SCAN", "program": "dft", "energy_above_hull_meV_per_atom": 12, "magnetic_order": "none"}, "notes_on_the_results": {"notes": ["Without the coupling, neither edge is a threefold level that lies clear of the other bands, so no split-off energy is given."]}, "run_times": {"this_property": ["r²SCAN+SOC single point with band energies (12 atoms, 49 k-points, with a search for the band edges over many further k-points): 5 s on 16 vCPUs (AMD EPYC)."]}}